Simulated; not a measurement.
{"formula": "Rb2Ca2AsP", "space_group": "P4mm", "property": "band gap", "method": {"name": "HSE06, without phonons or spin–orbit coupling, but for the values that name the coupling", "program": "dft", "known_error": "In our tests on 150 semiconductors to which it gave 1 to 4 eV, HSE06 missed the measured gap by 0.3 eV on average, and was up to about 1 eV too narrow in ionic ones."}, "structure": {"cell": {"a": 5.067, "c": 7.796}, "sites": [["Rb", "1a", 0, 0, 0], ["Rb", "1b", 0.5, 0.5, 0.2514], ["Ca", "2c", 0.5, 0, 0.6313], ["As", "1a", 0, 0, 0.4397], ["P", "1b", 0.5, 0.5, 0.8087]], "relaxed_in": "r²SCAN+rVV10", "starting_structure": "a calculated one from the Open Quantum Materials Database"}, "values": {"band_gap_eV": 2.23, "gap_type": "indirect", "valence_top_at": "M", "conduction_bottom_at": "Γ", "least_direct_gap_eV": 2.41, "least_direct_gap_at": "Γ", "band_gap_with_spin_orbit_eV": 2.21}, "ground_state": {"method": "r²SCAN+rVV10", "program": "dft", "energy_above_hull_meV_per_atom": 1, "band_gap_eV": 1.97, "magnetic_order": "none"}, "notes_on_the_results": {"notes": ["The gap with spin–orbit coupling is HSE06's, less the 0.02 eV that the coupling takes from the gap in r²SCAN on this structure."]}, "run_times": {"this_property": ["HSE06 single point with band energies (6 atoms, 75 k-points, bands at 5 k-points): 10 s on 16 vCPUs (AMD EPYC).", "r²SCAN single point, 2 runs (6 atoms): 11 s (75 k-points) and 14 s (192 k-points) on 4 vCPUs (Intel Xeon).", "r²SCAN single point with band energies, 2 runs (6 atoms, 75 k-points): 9 s (bands at 6 k-points) and 19 s (bands at 39 k-points) on 4 vCPUs (Intel Xeon).", "r²SCAN+SOC single point with band energies (6 atoms, 75 k-points, with a search for the band edges over many further k-points): 16 s on 16 vCPUs (AMD EPYC).", "Together these used 10 vCPU-minutes.", "Of these, the runs added for a study of the band edges with spin–orbit coupling (methods run: r²SCAN, r²SCAN+SOC) used 7.8 vCPU-minutes.", "A calculation may also rest on runs that weren't added for it."]}}